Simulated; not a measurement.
{"formula": "Ba2GaSe4", "space_group": "P2_1/m", "property": "electric field gradients and quadrupole couplings", "method": {"name": "r²SCAN+rVV10", "program": "dft", "known_error": "In our tests on 74 crystals, 83 quadrupole couplings of various elements lay typically 10% from the measured ones, and within 25% four times in five, though small ones can be far off."}, "notes": ["The gradients are for atoms at rest. Vzz is the tensor's principal value of largest size. A coupling is the size of eQVzz/h, for the isotope's tabulated quadrupole moment Q (Stone, IAEA, INDC(NDS)-0833, 2021). A site's number counts its element's sites in the structure's order."], "caution": "The crystal's structure or ground state is in some doubt; see the notes after the results.", "values": {"sites": {"Ba1": {"Vzz_1e21_V_per_m2": -6.09, "asymmetry": 0.41, "isotope": "137Ba", "quadrupole_coupling_size_MHz": 34.8, "highest_NQR_line_MHz": 17.9}, "Ba2": {"Vzz_1e21_V_per_m2": 3.94, "asymmetry": 0.31, "isotope": "137Ba", "quadrupole_coupling_size_MHz": 22.5, "highest_NQR_line_MHz": 11.4}, "Ga": {"Vzz_1e21_V_per_m2": 5.95, "asymmetry": 0.46, "Vzz_axis": "along b", "isotope": "69Ga", "quadrupole_coupling_size_MHz": 24.6, "highest_NQR_line_MHz": 12.7}, "Se1": {"Vzz_1e21_V_per_m2": 26.1, "asymmetry": 0.07}, "Se2": {"Vzz_1e21_V_per_m2": 24.7, "asymmetry": 0.23}, "Se3": {"Vzz_1e21_V_per_m2": 35.4, "asymmetry": 0.58}}}, "structure": {"cell": {"a": 7.438, "b": 6.273, "c": 9.374, "beta": 107.97}, "sites": [["Ba", "2e", 0.2127, 0.25, 0.4276], ["Ba", "2e", 0.2699, 0.25, 0.9457], ["Ga", "2e", 0.7471, 0.25, 0.8061], ["Se", "2e", 0.8895, 0.25, 0.069], ["Se", "2e", 0.9258, 0.25, 0.6344], ["Se", "4f", 0.5077, 0.013, 0.269]], "relaxed_in": "r²SCAN+rVV10", "starting_structure": "a calculated one from the Alexandria database"}, "ground_state": {"method": "r²SCAN+rVV10", "program": "dft", "energy_above_hull_meV_per_atom": 35, "magnetic_order": "none"}, "notes_on_the_results": {"notes": ["By Löwdin's projections, Ga's p orbital along the axis of Vzz holds 0.58 electrons, and the two across it 0.62 each on average. These counts move charge from anions to cations, so they compare only between sites with like neighbours, and to about 0.03 electron. In our tests an imbalance of under 0.2 electron followed the gradient poorly.", "At Ba1, Ba2, Se1, Se2 and Se3, a coarser mesh of k-points may change the gradient by up to a quarter, or by 0.04 × 10²¹ V/m² where it is small.", "The remaining notes are on the crystal's structure and ground state.", "The crystal lies 35 meV per atom above another structure of this formula, one from the Materials Project in space group P2_1/c."]}, "run_times": {"this_property": ["r²SCAN+rVV10 single point with electric field gradients, 2 runs (14 atoms): 23 s (216 k-points) and 28 s (440 k-points) on 16 vCPUs (AMD EPYC).", "r²SCAN+rVV10 single point (14 atoms, 216 k-points): 30 s on 16 vCPUs (AMD EPYC).", "Together these used 22 vCPU-minutes."]}}